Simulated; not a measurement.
{"formula": "Ba4PtAu2", "space_group": "C2/m", "property": "plasma frequency and Fermi velocity", "method": {"name": "r²SCAN", "program": "The DFT code and BoltzTraP2 26.3.1", "known_error": "In our tests on 28 metals, its plasma frequencies missed the measured ones by 13% in the median and were mostly too high, most of all in the magnets Fe and FeSn, at 1.7 and 2.6 times the measured."}, "notes": ["BoltzTraP2 interpolated the bands from 13208 irreducible k-points. The sums over the Fermi surface are at 300 K, without spin–orbit coupling. The plasma frequency is Drude's, unscreened. All electrons are taken to have one mean free path λ, which isn't calculated. Correlations that make electrons heavier are left out."], "structure": {"cell": {"a": 17.134, "b": 4.66, "c": 8.025, "beta": 118.15}, "sites": [["Ba", "4i", 0.1237, 0, 0.4404], ["Ba", "4i", 0.379, 0, 0.0308], ["Pt", "2a", 0, 0, 0], ["Au", "4i", 0.2593, 0, 0.2596]], "relaxed_in": "r²SCAN", "starting_structure": "a calculated one from the Alexandria database"}, "values": {"plasma_frequency_eV": 2.05, "rms_fermi_velocity_1e5_m_per_s": 3.83, "resistivity_times_mean_free_path_1e-16_ohm_m2": 46.9, "lowest_plasma_frequency_eV": 1.84, "highest_plasma_frequency_eV": 2.15, "resistivity_times_mean_free_path_along_best_axis_1e-16_ohm_m2": 41.2, "resistivity_times_mean_free_path_along_worst_axis_1e-16_ohm_m2": 62.8}, "ground_state": {"method": "r²SCAN", "program": "dft", "energy_above_hull_meV_per_atom": 50, "magnetic_order": "none"}, "notes_on_the_results": {"notes": ["The plasma frequency is 1.84 eV at 18° from the normal to the bc plane and 2.15 across that direction, with a root mean square of 2.05. On their own k-mesh, these sums have 0.44 states per eV and atom at the Fermi level.", "The resistivity times λ is 41.2 × 10⁻¹⁶ Ω m² at 10° from c, 42.2 along b and 62.8 at 10° from the normal to the bc plane, with a harmonic mean of 46.9."]}, "run_times": {"this_property": ["r²SCAN single point with band energies, 20 runs (7 atoms, 160 k-points): from 11 s (bands at 72 k-points) to 44 s (bands at 1,651 k-points) on 16 vCPUs (AMD EPYC), summing to 11 min.", "BoltzTraP2, band interpolation and Boltzmann transport, 4 runs (7 atoms, 5 bands): from 2 s (72 irreducible k-points) to 14 s (1,566 irreducible k-points) on 4 vCPUs (AMD EPYC), summing to 23 s.", "BoltzTraP2, band interpolation and Boltzmann transport, 2 runs (7 atoms, 5 bands): 2.3 min (4,469 irreducible k-points) and 9.2 min (13,208 irreducible k-points) on 32 vCPUs (AMD EPYC).", "Together these used 9.1 vCPU-hours."]}}